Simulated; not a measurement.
{"formula": "Pr5Tl3", "space_group": "I4/mcm", "property": "phonon-limited electrical resistivity", "method": {"name": "An attempt at harmonic phonons and their coupling to each spin's electrons by linear response in PBEsol, without spin–orbit coupling", "program": "our DFT code", "known_error": "It leaves out magnons and disorder of the spins, and in our tests it gave 0.24 to 0.79 times the measured resistivities of seven magnets that are ordered at 300 K, and Fe's current a polarisation of 21%, against 77% measured in a film (arXiv:2412.20531), but no crystal in those tests has 4f moments."}, "notes": ["It's in PBEsol since we don't run r²SCAN's linear response on magnets.", "The remaining notes are on the crystal's structure and ground state.", "Pr is calculated as trivalent, with its 4f electrons held in the core, so their moment and levels are left out. Its PAW file is pslibrary's, regenerated with an added f projector that was set by agreement with VASP.", "The ground state's values with spin–orbit coupling are our DFT code's without it, plus the changes that VASP finds in r²SCAN, since our DFT code can't add it with our PAW files that hold 4f electrons in the core."], "caution": "The crystal's structure or ground state is in some doubt; see the notes after the results.", "structure": {"cell": {"a": 12.682, "c": 6.351}, "sites": [["Pr", "4b", 0, 0.5, 0.25], ["Pr", "16k", 0.0865, 0.2172, 0], ["Tl", "4a", 0, 0, 0.25], ["Tl", "8h", 0.1599, 0.6599, 0]], "relaxed_in": "r²SCAN", "starting_structure": "a calculated one from the Materials Project"}, "values": {"resistivity_300K_microohm_cm": null}, "ground_state": {"method": "r²SCAN", "program": "our DFT code", "energy_above_hull_meV_per_atom": 0, "magnetic_order_without_4f_moments": "ferrimagnetic", "kind_of_order_is_decided_in_this_method": false}, "notes_on_the_results": {"notes": ["No value is given. PBEsol loses its moments, so the response would be of another state than the ground state's. Either state may be the real one.", "The remaining notes are on the crystal's structure and ground state.", "The magnetic order is undecided, since the lowest states are too close to rank with confidence. DFT often gives a metal weak moments, outside its 4f shells, that the real one lacks, so this one's may not be real. In the real crystal, ordered 4f spins can induce such weak moments, and set their order."]}, "run_times": {"this_property": ["Our DFT code, PBEsol single point, 2 runs (16 atoms): 43 s (180 k-points) and 75 s (24 k-points, spin-polarised) on 4 vCPUs (Intel Xeon).", "Our DFT code, PBEsol single point (16 atoms, 180 k-points, spin-polarised): 53 s on 16 vCPUs (Intel Xeon).", "Our DFT code, PBEsol relaxation (16 atoms, 81 k-points, 6 steps): 43 s on 16 vCPUs (Intel Xeon).", "Together these used 33 vCPU-minutes."]}}